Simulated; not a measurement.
{"formula": "NaV2O5", "space_group": "Pmmn", "property": "the electronic and static permittivities, Born charges and optical vibrations at Γ", "method": {"name": "the dielectric response, starting from the crystal as relaxed in PBE+D3", "program": "our DFT code", "run_in": "PBE+D3", "as_run": ["Our DFT code calculated the response to a field and the vibrations at Γ by perturbation theory in PBE+D3, for the relaxed crystal, in its magnetic order and averaged over that order's domains."], "by_quantity": ["birefringence: PBE+D3, of the electrons alone, at long wavelengths; in size", "refractive index: PBE+D3, of the electrons alone, at long wavelengths"], "in_general": "Perturbation theory gives the electronic permittivity and, except in most magnets, the Born charges. Where it can't take the ground state's functional, another stands in. Harmonic vibrations give the ions' part. Against measurements, r²SCAN's electronic permittivity was typically 5% off (HSE06's 2%), at worst 31% high or 66% low, and the top frequency 3%. Across 120 crystals, r²SCAN's static permittivity was typically 4% off below 20, and 21% above. Our DFT code gives the electrons' response and force constants. A repeat uses VASP. Our own scripts take slopes where runs give only forces or Berry phases, impose symmetry and sum rules, find the modes, and apply Gonze and Lee's formulas.", "caveats": ["In our tests r²SCAN's ε∞ was 7% above measurement in GaAs, but 29% in Cu₂O, whose band edge has d states."]}, "notes": ["Our DFT code calculated the response to a field and the vibrations at Γ by perturbation theory in PBE+D3, for the relaxed crystal, in its magnetic order and averaged over that order's domains."], "caution": "Some of these results are doubtful; see the notes after them.", "structure": {"origin_choice": 2, "cell": {"a": 3.597, "b": 11.276, "c": 4.79}, "sites": [["Na", "2a", 0.25, 0.25, 0.1387], ["V", "4e", 0.25, 0.5983, 0.3883], ["O", "2b", 0.25, 0.75, 0.5137], ["O", "4e", 0.25, 0.073, 0.49], ["O", "4e", 0.25, 0.6148, 0.0526]], "relaxed_in": "PBE+D3", "starting_structure": "a measured one from the Crystallography Open Database"}, "values": {"electronic_permittivity": 7.47, "static_permittivity": 11.9, "refractive_index": 2.733, "birefringence": 1.325, "lowest_optical_vibration_at_Γ_in_cm⁻¹": 91, "highest_vibration_at_Γ_without_the_longitudinal_shift_in_cm⁻¹": 983, "highest_vibration_at_Γ_with_the_longitudinal_shift_in_cm⁻¹": 1034}, "notes_on_the_results": {"notes": ["Electronic permittivity ε∞, with the ions held: 8.34 along a, 10.43 along b and 3.63 along c, with a mean of 7.47. Well below the gap and above the vibrations, the mean gives a refractive index of 2.733, and the birefringence is 1.325. In PBE+D3, whose gaps are usually too narrow, the least direct gap is only 0.81 eV, so the index and the figures that follow from it may be too large. In our tests r²SCAN's ε∞ was 7% above measurement in GaAs, but 29% in Cu₂O, whose band edge has d states.", "Born charges in e, as means over directions: Na +1.09 (principal values +0.78, +1.09 and +1.40), V +3.43 (principal values +2.36, +3.59 and +4.34), O1 −0.50 (principal values −1.04, −0.86 and +0.40), O2 −2.55 (principal values −3.81, −3.32 and −0.53), O3 −1.17 (principal values −2.36, −0.65 and −0.51).", "Static permittivity, with the ions free and the cell held: 13.6 along a, 15.5 along b and 6.46 along c, with a mean of 11.9. Of the 4.39 that the ions add to the mean, 1.34 comes from the vibration at 564 cm⁻¹ (kinetic energy 76% O and 24% V), 1.19 from that at 485 cm⁻¹ (70% O and 30% V) and 0.36 from that at 170 cm⁻¹ (57% Na, 30% O and 13% V). The lowest vibration that adds 0.1 or more is at 143 cm⁻¹ (87% Na), and adds 0.34. The polar vibrations' mean frequency, weighted by what each adds and taken over inverse squares, is 274 cm⁻¹.", "Optical vibrations at Γ, without the longitudinal shift, run from 91 to 983 cm⁻¹, and number 45. The lowest one's kinetic energy is 51% V and 49% O, and the highest one's 75% O and 25% V. With the field that a long polar wave brings, the highest frequency in any direction is 1034 cm⁻¹."], "on_the_method": {"caveats": ["In PBE+D3, whose gaps are usually too narrow, the least direct gap is only 0.81 eV, so the index and the figures that follow from it may be too large."]}}, "run_times": {"this_calculation": ["Our DFT code, PBE+D3 DFPT Γ-point phonons, permittivity and Born charges with their ground state (32 atoms, 72 k-points, 480-point k-mesh for the field's response in a reduced basis, spin-polarised): 43 min on 32 vCPUs (Intel Xeon)."]}}